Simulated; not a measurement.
{"formula": "Na4CmO4", "space_group": "C2/m", "property": "electric field gradients and quadrupole couplings", "method": {"name": "r²SCAN", "program": "dft", "known_error": "In our tests on 74 crystals, none a known magnet or with a U, 83 quadrupole couplings lay typically 10% from the measured ones, but small ones can be far off, and in four salts with nearly degenerate d orbitals Fe's Mössbauer splittings were mostly 1.6 to 3 times too large."}, "notes": ["The gradients are for atoms at rest. Vzz is the tensor's principal value of largest size. A coupling is the size of eQVzz/h, for the isotope's tabulated quadrupole moment Q (Stone, IAEA, INDC(NDS)-0833, 2021). A site's number counts its element's sites in the structure's order.", "Spin–orbit coupling is left out, which can move the gradients at and beside Cm. In our tests it moved some heavy elements' by next to nothing, and Bi's in Bi₂Se₃ by over half.", "The gradients are those of the magnetic state, whose order, uneven filling of the orbitals or slight distortion can give a site a gradient or an asymmetry that the structure's symmetry forbids. Where it makes a site's atoms differ, the largest is given. An NQR line leaves out the hyperfine field of that order, which would split it.", "The remaining notes are on the crystal's structure and ground state.", "Nearly all the compounds of Cm from which the hull is built are copies of like elements' compounds, so a missing competing phase is likelier than usual.", "A partly filled 5f shell has several states in r²SCAN, and a calculation can end in one that is up to 0.1 eV per atom above the lowest, with another gap and another ranking of the magnetic orders.", "The ground state's moments on curium are the spins alone, without the orbital moments that spin–orbit coupling brings. The real moments on curium, and their order, may be quite different, or they may vanish.", "r²SCAN puts the filled 5f levels of curium too high and the empty ones too low, so the real gap may be much wider than r²SCAN's, as it was by 1.5 to 2 eV in our tests of three dioxides.", "r²SCAN can choose the wrong magnetic order, or give one to a crystal that really has none."], "caution": "Some of these results are doubtful; see the notes after them.", "values": {"sites": {"Na1": {"Vzz_1e21_V_per_m2": 1.41, "asymmetry": 0.02, "Vzz_axis": "at 32° to its shortest bond (to O)", "isotope": "23Na", "quadrupole_coupling_size_MHz": 3.53, "highest_NQR_line_MHz": 1.77}, "Na2": {"Vzz_1e21_V_per_m2": -2.09, "asymmetry": 0.41, "Vzz_axis": "towards a neighbouring O", "isotope": "23Na", "quadrupole_coupling_size_MHz": 5.25, "highest_NQR_line_MHz": 2.7}, "Cm": {"Vzz_1e21_V_per_m2": null}, "O1": {"Vzz_1e21_V_per_m2": 6.29, "asymmetry": 0.18, "isotope": "17O", "quadrupole_coupling_size_MHz": 3.89, "highest_NQR_line_MHz": 1.16}, "O2": {"Vzz_1e21_V_per_m2": -1.0, "asymmetry": 0.84, "isotope": "17O", "quadrupole_coupling_size_MHz": 0.618, "highest_NQR_line_MHz": 0.168}}}, "structure": {"cell": {"a": 11.438, "b": 3.483, "c": 7.981, "beta": 121.9}, "sites": [["Na", "4i", 0.2059, 0, 0.8256], ["Na", "4i", 0.3698, 0, 0.5969], ["Cm", "2a", 0, 0, 0], ["O", "4i", 0.1918, 0, 0.2738], ["O", "4i", 0.4232, 0, 0.1182]], "relaxed_in": "r²SCAN", "starting_structure": "a guess, made by putting other elements into another crystal's structure, with its cell estimated from like compounds, by learned potentials and a fit to DFT's volumes"}, "ground_state": {"method": "r²SCAN", "program": "dft", "energy_above_hull_meV_per_atom": 22, "magnetic_order": "antiferromagnetic"}, "notes_on_the_results": {"notes": ["In 10²¹ V/m², Vzz comes out as −23.0 (asymmetry 0.78) at Cm. That isn't given as a value, since the f shell may be partly filled, and this calculation can't be relied on for which of its orbitals are filled.", "Where the asymmetry is near 1, Vzz's sign and axis say little."]}, "run_times": {"this_property": ["r²SCAN single point with electric field gradients (18 atoms, 144 k-points, spin-polarised): 19 s on 16 vCPUs (Intel Xeon)."]}}